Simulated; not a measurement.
{"formula": "Mo2SeS3", "space_group": "P3m1", "property": "point defect", "of": {"defect": "interstitial H"}, "method": {"name": "r²SCAN+rVV10 supercell at one k-point, searched from several starting structures in PBEsol, corrected for its size, and set against HSE06's band edges", "program": "VASP 6.6.1, with our DFT code for the band edges and the permittivity, and pydefect 0.10.1 for the correction", "known_error": "Hydrogen's levels were 0.07 eV from measured ones on average in eight semiconductors; formation energies were 0.5 eV off for Schottky and Frenkel pairs, nearly all in halides, and a like calculation of neutral oxygen vacancies was 0.8 eV off."}, "notes": ["Charges from +1 to −1 were calculated, in a supercell of 54 atoms whose images lie 9.6 Å apart. There, at one mean-value k-point, away from Γ, VASP relaxed 13 defect structures with PBEsol, and then, with r²SCAN+rVV10, the best at each charge that the defect held. A relaxation stops, often at its first step in the second functional, once it is predicted to gain under 4 meV more in the first or 8 meV in the second, and that gain is counted. One that runs out of steps may have up to 50 meV left. The size correction (after Kumagai and Oba) uses a static permittivity of 6.1 to 15.4 by axis.", "H₂ is taken as no richer than at 1000 K and 1 bar, and all else is at 0 K. Steam and hydrogen's other gaseous compounds are counted only as solids at 0 K, so in a crystal that hydrogen reduces easily the true formation energy is higher.", "Only its likeliest places were calculated, so a lower one may have been missed. Only the nearest neighbours are listed, so longer bonds may be left out."], "caution": "The crystal's structure or ground state is in some doubt; see the notes after the results.", "values": {"host_band_gap_eV": 1.17, "stable_charges": [1, 0], "transition_levels": [{"charges": "+1/0", "above_valence_band_eV": 1.1, "below_conduction_band_eV": 0.07, "kind": "shallow donor"}], "formation_energy_with_fermi_level_at_valence_band_top_eV": {"+1": 1.08, "0": 2.18, "-1": 3.58}, "formation_energy_with_fermi_level_in_mid_gap_eV": 1.66, "growth_for_these_energies": {"favours_the_defect": "most", "chemical_potentials_from_elements_at_0_K_eV": {"H": -0.71}, "in_equilibrium_with": ["H₂ gas at 1000 K and 1 bar"]}}, "structure": {"cell": {"a": 3.205, "c": 12.595}, "sites": [["Mo", "1a", 0, 0, 0], ["Mo", "1b", "1/3", "2/3", 0.4899], ["Se", "1a", 0, 0, 0.6252], ["S", "1a", 0, 0, 0.3682], ["S", "1b", "1/3", "2/3", 0.1228], ["S", "1b", "1/3", "2/3", 0.8773]], "relaxed_in": "r²SCAN+rVV10", "starting_structure": "a calculated one from the Materials Project"}, "ground_state": {"method": "r²SCAN+rVV10", "program": "our DFT code", "energy_above_hull_meV_per_atom": 7, "magnetic_order": "none"}, "notes_on_the_results": {"notes": ["Aligned by the mean electrostatic potential, HSE06's valence-band top lies 0.26 eV below r²SCAN+rVV10's, and its conduction-band bottom 0.08 eV above r²SCAN+rVV10's, whose gap is 0.83 eV with the supercell's settings. Unless it is said below, a deep level stays put while those edges move, so its depth changes by that edge's shift.", "The level (+1/0) is shallow: no deeper state of its electron was found by a search that began in PBEsol, and a hydrogen-like model with a calculated band mass of 0.65 free-electron masses binds it by roughly 0.069 eV. No negative state was found to be stable in the gap (though the crossing (+1/−1) lies only 0.08 eV inside the conduction band).", "At a charge of +1, it has 1 S at 1.38 Å.", "At a charge of −1 it or the atoms near it can rearrange, but the best such structure that was found misses being stable by 0.23 eV where it comes nearest: it has 3 Se at 2.34 to 2.40 Å and 3 S at 2.38 to 2.48 Å.", "The remaining notes are on the crystal's structure and ground state.", "An estimate puts this formula's other structure higher. It rests on a stored DFT result in our DFT code's r²SCAN, shifted by a fit to the scale of our DFT code's r²SCAN+rVV10. Only the shift depends on a structure that a learned potential relaxed.", "At its size, the gap in r²SCAN+rVV10 is typically 20 to 40% too narrow, by our tests, and can be under half the real one."]}, "run_times": {"this_property": ["Our DFT code, r²SCAN single point, 2 runs (6 atoms): 5 s (98 k-points) and 9 s (432 k-points) on 4 vCPUs (Intel Xeon).", "Our DFT code, r²SCAN single point with band energies, 3 runs (6 atoms, 225 k-points): from 6 s (bands at 4 k-points) to 17 s (bands at 179 k-points) on 4 vCPUs, summing to 31 s.", "Our DFT code, HSE06 single point with band energies (6 atoms, 225 k-points, bands at 2 k-points): 55 s on 16 vCPUs (AMD EPYC).", "Our DFT code, HSE06 single point (6 atoms, 225 k-points): 40 s on 16 vCPUs (AMD EPYC).", "Our DFT code, r²SCAN DFPT Γ-point phonons, permittivity and Born charges with their ground state (6 atoms, 225 k-points, 225-point k-mesh for the density and further k-points of its own for the field's response): 19 s on 16 vCPUs (AMD EPYC).", "pydefect, finite-size charge corrections, 13 runs: 2 to 3 s each on 4 vCPUs (AMD EPYC), summing to 36 s.", "Its runs, timed or not, include those on the perfect crystal, and any on an element, but not those behind its hull of competing phases."]}}